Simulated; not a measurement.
{"formula": "Ag3P11", "space_group": "Cm", "property": "point defect", "of": {"defect": "Ge on P's site", "site": ["P", "4b", 0.3333, 0.2775, 0.2676]}, "method": {"name": "HSE06 supercell at one k-point, with the atoms held where r²SCAN left them after a search in PBEsol, and corrected for its size", "program": "VASP 6.6.1, with our DFT code for the band gap and the permittivities, and pydefect 0.10.1 for the correction"}, "notes": ["Only the nearest neighbours are listed, so longer bonds may be left out."], "caution": "Some of these results are doubtful; see the notes after them.", "structure": {"cell": {"a": 13.049, "b": 7.587, "c": 6.637, "beta": 118.92}, "sites": [["Ag", "2a", 0, 0, 0], ["Ag", "2a", 0.2921, 0, 0.0269], ["Ag", "2a", 0.589, 0, 0.7982], ["P", "2a", 0.0832, 0, 0.7245], ["P", "2a", 0.4917, 0, 0.0485], ["P", "2a", 0.8104, 0, 0.0399], ["P", "4b", 0.0209, 0.2443, 0.5272], ["P", "4b", 0.0802, 0.2713, 0.2622], ["P", "4b", 0.2627, 0.3507, 0.498], ["P", "4b", 0.3333, 0.2775, 0.2676]], "relaxed_in": "r²SCAN", "starting_structure": "a measured one from the Crystallography Open Database"}, "values": {"host_band_gap_eV": 1.45, "stable_charges": [0, -1], "transition_levels": [{"charges": "0/-1", "above_valence_band_eV": null, "below_conduction_band_eV": null}]}, "ground_state": {"method": "r²SCAN", "program": "our DFT code", "energy_above_hull_meV_per_atom": 0, "magnetic_order": "none"}, "notes_on_the_results": {"notes": ["Charges from +1 to −1 were calculated, in a supercell of 56 atoms whose images lie 10.1 Å apart. There, at one mean-value k-point, away from Γ, VASP relaxed ten defect structures with PBEsol, and then, with r²SCAN, the best at each charge that the defect held. A relaxation stops, often at its first step in the second functional, once it is predicted to gain under 4 meV more in the first or 8 meV in the second, and that gain is counted. One that runs out of steps may have up to 50 meV left. The size correction (after Kumagai and Oba) uses a static permittivity of 10.5 to 11.4 by axis. Of three sites it is on the one that is lowest at a charge of −1, by 0.10 and 0.19 eV in PBEsol. Its other charges were started only there, and on another site its levels may differ. Of the seven sites that P has, only three were calculated.", "VASP then ran HSE06 on two of the defect's structures and on the perfect cell, with the atoms held. Those are the states that were stable in r²SCAN or might become so, and the hybrid hasn't tested any other charge. The valence-band top is the perfect cell's highest level, moved by r²SCAN's step from its k-point to the true top, and the gap of 1.4 eV is HSE06's by our DFT code.", "A carrier that is widely spread in r²SCAN isn't shown to be localised in the hybrid. In so small a cell its exchange with itself and the size correction then make its level too deep, so that isn't settled. In our tests such acceptors came out 0.15 to 0.35 eV deeper than measured.", "As the Fermi level rises through the gap, the defect's charge goes from 0 to −1. (0/−1) isn't settled, and came out 0.11 eV above the valence-band top and 1.34 eV below the conduction-band bottom. No positive state was found to be stable in the gap.", "Counting from the valence-band top, the study from r²SCAN's energies, in the same gap, has (0/−1) shallow, about 0.042 eV from the valence-band top by a hydrogen-like model.", "At a charge of −1, it has 3 P at 2.33 to 2.36 Å and 1 Ag at 2.54 Å, where P had 3 P at 2.19 to 2.22 Å and 1 Ag at 2.54 Å. At a charge of 0, with one unpaired electron and 41% of the atoms' spin on one Ge and one Ag, it has 3 P at 2.34 Å and 1 Ag at 2.59 Å, where P had 3 P at 2.19 to 2.22 Å and 1 Ag at 2.54 Å.", "The remaining notes are on the crystal's structure and ground state.", "At its size, the gap in r²SCAN is typically 20 to 40% too narrow, by our tests, and can be under half the real one."], "on_the_method": {"known_error": "Only two deep acceptors' levels were checked, which were 0.06 and 0.13 eV deeper than measured."}}, "run_times": {"this_property": ["Our DFT code, r²SCAN single point (14 atoms, 30 k-points): 5 s on 4 vCPUs (AMD EPYC).", "Our DFT code, HSE06 single point with band energies (14 atoms, 48 k-points, bands at 2 k-points): 5.2 min on 16 vCPUs (Intel Xeon).", "Our DFT code, r²SCAN single point with band energies (14 atoms, 75 k-points, bands at 4 k-points): 10 s on 4 vCPUs (AMD EPYC).", "Our DFT code, r²SCAN DFPT Γ-point phonons, permittivity and Born charges with their ground state (14 atoms, 75 k-points, further k-points of its own for the field's response): 99 s on 16 vCPUs (AMD EPYC).", "pydefect, finite-size charge corrections, 11 runs: 2 to 3 s each on 4 vCPUs (AMD EPYC), summing to 27 s.", "Its runs, timed or not, include those on the perfect crystal, and the semilocal search for the defect's structures."]}}